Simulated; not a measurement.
{"material": "amorphous Ti₂₉Te₇₁ oxide", "family": "optical oxide films and glasses", "design": {"base": "Te", "second": "Ti", "second_percent": 29, "third": null, "third_percent": 0, "fourth": null, "fourth_percent": 0}, "nominal_atomic_percent": {"O": 66.67, "Te": 23.67, "Ti": 9.67}, "method": "One cell of this glass, which learned potentials quenched from the melt and DFT then relaxed. One cell's values scatter about the glass's. Springs kept the hot anions from pairing. So fast a quench leaves more disorder than a real glass has, and the composition may really crystallise or unmix. VASP then calculated the cells in r²SCAN+rVV10 at one k-point, without spin. A cell counts as relaxed if no force is over 0.15 eV/Å. A learned potential proposes how the ions follow a strain or a field, and directions in which it slides are pinned. That can leave one cell's modulus a fifth too high. The moduli are Voigt's averages, an upper bound. Neighbours are counted within 1.32 times the cation's usual distance to its three nearest anions, and their means are over the cations. The mean bond length averages each kind of bond's median. The formation energy is from the elements' crystals and molecules, whose runs had their own cutoff and k-meshes, with no correction. The electrons' responses are plain r²SCAN's. The spectrum is of independent electrons on a finer mesh, with the empty bands raised by HSE06's shift. Tauc's line is fitted where α is 30,000 to 200,000 per cm, and no gap is given where it ends well below the cells' lowest transitions. The index is at 633 nm, from ε∞ in a finite field, with that spectrum's dispersion.", "check_against_measurements": {"summary": "Against measurements on dense films and bulk glasses of oxides and oxynitrides, this method's mean error, and its root-mean-square error in a change, were: density 1% low and 5% (45 cases); Young's modulus 18% low and 21% (29 cases); index 1% high and 3% (34 cases); dielectric constant κ 3% low and 37% (76 cases); Tauc gap 13% low and 23% (31 cases, and 1 with no value). Over amorphous materials of all sorts, they were 1% high and 2% for 50 bond lengths, and 1% high and 13% for 53 coordination numbers. No formation energy or thermal conductivity was compared.", "properties": {"density": {"bar": "met", "least_change_taken_as_resolved": "12%"}, "Young's modulus": {"bar": "missed, with an error in a change of 21% (23% among films), against a bar of 11% and 64% for predicting no change", "least_change_taken_as_resolved": "26%"}, "refractive index": {"bar": "missed, with an error in a change of 4.1% among films, against a bar of 3.5% and 19% for predicting no change", "least_change_taken_as_resolved": "7%"}, "dielectric constant κ": {"bar": "missed, with an error in a change of 37% (45% among films), against a bar of 15% and 90% for predicting no change", "least_change_taken_as_resolved": "57%"}, "Tauc gap": {"bar": "missed, with an error in a change of 23%, against a bar of 9% and 39% for predicting no change", "least_change_taken_as_resolved": "26%"}, "mean bond length": {"bar": "missed, with an error in a change of 2.7% among films, against a bar of 2% and 22% for predicting no change", "least_change_taken_as_resolved": "4%"}, "mean coordination number": {"bar": "missed, with an error in a change of 13% (15% among films), against a bar of 10% and 69% for predicting no change", "least_change_taken_as_resolved": "17%"}}}, "atoms_in_the_cell": {"O": 68, "Te": 24, "Ti": 10}, "density_g_per_cm3": 5.187, "youngs_modulus_gpa": 57.408, "mean_coordination": 4.441, "mean_bond_length_angstrom": 1.944, "formation_energy_ev_per_atom": -1.736, "bulk_modulus_gpa": 41.265, "shear_modulus_gpa": 22.635, "failures": [], "structure_from_the_learned_potential": {"cubic_cell_side_angstrom": 11.28, "positions_angstrom": {"O": [[8.988, 7.899, 7.682], [2.316, 9.236, 4.148], [1.563, 3.461, 11.036], [2.526, 7.49, 8.041], [6.436, 0.159, 5.031], [4.32, 7.56, 10.333], [6.246, 3.812, 1.989], [10.694, 9.989, 8.781], [10.626, 1.227, 4.388], [5.145, 2.85, 4.244], [6.507, 9.526, 6.816], [9.588, 8.149, 10.359], [3.484, 5.147, 4.36], [9.855, 2.684, 6.777], [3.65, 4.996, 11.033], [1.047, 1.777, 1.783], [2.149, 4.442, 8.498], [5.786, 6.339, 8.145], [7.832, 10.402, 8.91], [8.616, 4.003, 10.113], [1.186, 2.611, 6.763], [3.714, 1.512, 0.951], [2.928, 0.803, 7.698], [7.083, 6.887, 5.966], [1.852, 9.594, 6.627], [9.165, 9.087, 1.631], [2.827, 10.988, 10.11], [3.025, 0.41, 3.281], [6.519, 8.652, 0.509], [4.879, 6.191, 2.105], [4.939, 8.884, 3.339], [2.509, 7.292, 2.46], [0.078, 10.162, 3.226], [2.098, 2.735, 4.247], [1.755, 6.393, 10.327], [0.228, 7.391, 3.768], [5.19, 10.091, 9.994], [0.404, 4.857, 4.598], [6.331, 4.232, 6.588], [7.859, 2.424, 4.963], [5.956, 1.287, 10.923], [9.591, 1.199, 8.78], [0.323, 11.147, 11.151], [8.458, 2.185, 2.406], [4.07, 10.843, 5.505], [6.04, 0.678, 2.306], [2.238, 9.679, 1.262], [8.914, 10.268, 6.313], [0.219, 8.008, 1.053], [0.866, 1.829, 9.1], [3.782, 3.248, 6.72], [6.027, 3.823, 9.414], [10.374, 2.433, 11.223], [8.531, 11.072, 3.358], [0.101, 7.008, 6.62], [5.512, 0.484, 7.968], [10.012, 5.845, 8.846], [7.569, 7.22, 2.65], [9.16, 5.131, 5.454], [7.165, 9.045, 4.473], [10.868, 5.254, 0.142], [4.386, 8.258, 6.011], [3.798, 2.45, 9.587], [9.172, 7.555, 4.824], [7.073, 6.274, 10.475], [3.411, 3.751, 2.111], [6.177, 5.42, 4.269], [8.7, 4.879, 3.035]], "Te": [[3.297, 5.958, 9.171], [11.148, 1.314, 7.446], [8.068, 3.826, 1.578], [4.984, 0.098, 0.783], [1.867, 5.129, 0.588], [1.556, 9.719, 10.803], [5.457, 2.579, 6.074], [9.741, 7.386, 0.801], [5.458, 5.976, 6.26], [10.635, 7.66, 8.534], [10.323, 0.378, 2.753], [7.353, 5.176, 8.975], [2.439, 7.885, 6.148], [9.439, 10.878, 9.846], [4.951, 3.09, 10.911], [2.08, 4.23, 5.377], [7.332, 11.269, 7.183], [7.38, 9.103, 2.464], [3.986, 10.637, 8.399], [10.484, 4.196, 9.86], [6.066, 8.253, 9.981], [9.609, 3.205, 4.906], [4.168, 7.901, 1.816], [2.264, 10.983, 4.938]], "Ti": [[0.688, 1.796, 11.202], [8.245, 8.619, 6.098], [7.847, 6.163, 4.215], [10.682, 6.397, 5.107], [4.753, 4.59, 3.08], [2.54, 2.635, 8.221], [5.398, 9.591, 5.083], [1.088, 8.576, 2.762], [2.64, 2.05, 2.576], [7.197, 1.095, 3.65]]}}, "structure_relaxed_by_dft": {"cubic_cell_side_angstrom": 11.401, "positions_angstrom": {"O": [[9.068, 7.988, 7.737], [2.272, 9.431, 4.177], [1.629, 3.506, 11.115], [2.606, 7.462, 7.995], [6.517, 0.148, 5.063], [4.351, 7.685, 10.333], [6.3, 3.903, 2.021], [10.83, 10.143, 8.871], [10.703, 1.217, 4.414], [5.249, 2.873, 4.316], [6.58, 9.632, 6.866], [9.728, 8.238, 10.461], [3.542, 5.139, 4.474], [10.048, 2.732, 6.826], [3.654, 5.085, 11.093], [1.054, 1.876, 1.774], [2.287, 4.447, 8.57], [5.914, 6.394, 8.215], [7.971, 10.541, 8.975], [8.74, 4.146, 10.296], [1.264, 2.567, 6.849], [3.694, 1.503, 0.991], [3.055, 0.772, 7.886], [7.17, 6.935, 6.016], [1.972, 9.7, 6.704], [9.173, 9.118, 1.599], [2.922, 11.03, 10.267], [2.987, 0.468, 3.346], [6.477, 8.614, 0.584], [4.853, 6.262, 2.254], [4.993, 8.982, 3.33], [2.497, 7.426, 2.662], [11.394, 10.278, 3.188], [2.055, 2.821, 4.27], [1.78, 6.454, 10.297], [0.148, 7.548, 3.814], [5.314, 10.22, 10.155], [0.467, 4.988, 4.645], [6.304, 4.251, 6.711], [8.005, 2.408, 5.049], [5.961, 1.355, 11.117], [9.737, 1.242, 8.841], [0.403, 11.32, 11.267], [8.497, 2.239, 2.468], [4.136, 10.98, 5.498], [6.076, 0.704, 2.38], [2.211, 9.755, 1.273], [8.975, 10.343, 6.349], [0.187, 8.08, 1.091], [0.905, 1.854, 9.175], [3.796, 3.165, 6.732], [6.1, 3.87, 9.638], [10.543, 2.52, 11.288], [8.609, 11.2, 3.369], [0.047, 7.082, 6.676], [5.621, 0.42, 8.077], [10.123, 5.9, 8.904], [7.598, 7.261, 2.727], [9.277, 5.16, 5.477], [7.211, 9.127, 4.509], [11.098, 5.293, 0.025], [4.443, 8.363, 5.992], [3.86, 2.478, 9.715], [9.227, 7.589, 4.874], [7.121, 6.348, 10.583], [3.521, 3.746, 2.189], [6.245, 5.436, 4.386], [8.746, 4.914, 3.064]], "Te": [[3.376, 6.01, 9.224], [11.315, 1.339, 7.526], [8.111, 3.864, 1.625], [5.021, 0.161, 0.864], [1.812, 5.229, 0.448], [1.571, 9.853, 10.926], [5.499, 2.587, 6.141], [9.835, 7.491, 0.774], [5.551, 6.024, 6.331], [10.707, 7.694, 8.565], [10.378, 0.392, 2.777], [7.386, 5.227, 9.115], [2.51, 8.005, 6.161], [9.577, 11.038, 9.894], [4.943, 3.156, 11.068], [2.096, 4.276, 5.439], [7.42, 11.351, 7.255], [7.387, 9.112, 2.469], [4.1, 10.725, 8.561], [10.568, 4.218, 9.91], [6.112, 8.352, 10.138], [9.732, 3.206, 4.969], [4.13, 7.954, 1.918], [2.319, 11.138, 5.012]], "Ti": [[0.733, 1.854, 11.319], [8.323, 8.699, 6.121], [7.935, 6.182, 4.285], [10.803, 6.475, 5.136], [4.805, 4.617, 3.162], [2.616, 2.627, 8.316], [5.471, 9.711, 5.127], [1.042, 8.711, 2.802], [2.633, 2.115, 2.613], [7.29, 1.097, 3.71]]}}, "run_times": ["melt and quench on the learned potential PET-MAD-S 1.6 (with VASP's single points, to correct its pressure), 6 runs (99 to 102 atoms): 4,192 to 5,807 s each on 4 vCPUs (AMD EPYC, Intel Xeon).", "r²SCAN+rVV10 relaxation in VASP, 6 runs (99 to 102 atoms): 473 to 2,405 s each on 16 vCPUs (AMD EPYC, Intel Xeon).", "r²SCAN response to a field in VASP, 4 runs (99 to 102 atoms): 1,174 to 3,237 s each on 16 vCPUs (AMD EPYC, Intel Xeon).", "r²SCAN+rVV10 force constants in VASP, 4 runs (99 to 102 atoms): 736 to 1,078 s each on 16 vCPUs (AMD EPYC, Intel Xeon).", "r²SCAN+rVV10 elastic constants in VASP, 6 runs (99 to 102 atoms): 793 to 2,273 s each on 16 vCPUs (AMD EPYC, Intel Xeon).", "HSE06 levels in VASP, 4 runs (99 to 102 atoms): 252 to 518 s each on 16 vCPUs (AMD EPYC, Intel Xeon).", "r²SCAN optical spectrum in VASP, 4 runs (99 to 102 atoms): 744 to 1,891 s each on 16 vCPUs (AMD EPYC, Intel Xeon)."]}